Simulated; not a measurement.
{"formula": "Sc2NiPdGa4", "space_group": "Amm2", "property": "orbital make-up of the electronic states", "method": {"name": "r²SCAN, with Löwdin's projections of the states", "program": "our DFT code", "known_error": "In our tests on 61 crystals, our DFT code and VASP agreed within 0.05 eV on a centre and 1 point on a share nine times in ten, but another choice of orbitals often changes a share by 10 to 60% of itself, and typically moves a centre by 0.1 eV, or by 0.3 for an early metal's d and 0.7 for a metal's p."}, "notes": ["Our DFT code projects the states on free atoms' orbitals, made orthogonal by Löwdin's method, and our own script averages over energy, so counts and shares are approximate.", "A shell's centre is the mean energy of the middle 80% of its filled states, over all its element's atoms, and its marks are the means around their 10% and 90% points. Its count includes its share of the bonds, so a formally empty shell has one too.", "Energies are from the Fermi level, and states are counted down to −12 eV, or −17 for Sc 3d, Ga 4s and Ga 4p. A shell may have gaps between its marks, so its centre is a mean and needn't be a level. Weight in a distant band can pull a mark far out, and the centre too.", "Densities of states are of both spins, and are converged to about 5%, except beside narrow peaks and in dips. Those at the Fermi level are averaged over about 0.1 eV, so beside a steep edge they take in its tail.", "The rest of the states lies in shells that aren't named, such as most elements' outer s, or in no orbital, as between the atoms. Most metals' empty p shells aren't projected on, so their neighbours' counts and shares take in part of that weight.", "The d shell of Sc is wide enough to take in part of the neighbours' states, so its weight in the filled states and at the Fermi level can be too high."], "values": {"filled_shells": {"Sc 3d": {"electrons_per_atom": 1.8, "centre_eV": -1.98, "lower_mark_eV": -6.0, "upper_mark_eV": -0.2}, "Ni 3d": {"electrons_per_atom": 8.9, "centre_eV": -1.96, "lower_mark_eV": -3.0, "upper_mark_eV": -1.0}, "Pd 4d": {"electrons_per_atom": 9.2, "centre_eV": -3.96, "lower_mark_eV": -5.4, "upper_mark_eV": -2.4}, "Ga 4s": {"electrons_per_atom": 1.1, "centre_eV": -6.85, "lower_mark_eV": -9.4, "upper_mark_eV": -2.3}, "Ga 4p": {"electrons_per_atom": 2.4, "centre_eV": -3.19, "lower_mark_eV": -7.5, "upper_mark_eV": -0.6}}, "states_at_the_fermi_level_per_eV_per_atom": 0.39, "mean_states_per_eV_per_atom_in_ranges_from_the_fermi_level": {"−1.5 to 0 eV": 0.61, "−0.3 to 0 eV": 0.47, "0 to 0.3 eV": 0.31, "0 to 1.5 eV": 0.41}, "shares_at_the_fermi_level_percent": {"Sc 3d": 45, "Ga 4p": 31, "Ni 3d": 11, "Pd 4d": 5, "Ga 4s": 3, "the rest": 6}, "states_at_the_fermi_level_per_eV_per_atom_of_its_element": {"Sc 3d": 0.69, "Ni 3d": 0.35, "Pd 4d": 0.14, "Ga 4s": 0.023, "Ga 4p": 0.24}}, "structure": {"cell": {"a": 6.448, "b": 4.134, "c": 9.65}, "sites": [["Sc", "2a", 0, 0, 0], ["Sc", "2b", 0.5, 0, 0.1591], ["Ni", "2a", 0, 0, 0.282], ["Pd", "2b", 0.5, 0, 0.8739], ["Ga", "4c", 0.193, 0, 0.71], ["Ga", "4c", 0.291, 0, 0.4446]], "relaxed_in": "r²SCAN", "starting_structure": "a calculated one from the Open Quantum Materials Database"}, "ground_state": {"method": "r²SCAN", "program": "our DFT code", "energy_above_hull_meV_per_atom": 11, "magnetic_order": "none"}, "notes_on_the_results": {"notes": ["Within 1.5 eV of the Fermi level the density of states, per eV and atom and averaged over about 0.1 eV, is highest (0.78) at −1.20 eV. Within 1.5 eV of the Fermi level it is lowest (0.19) at +0.60 eV."]}, "run_times": {"this_property": ["Our DFT code, r²SCAN single point with density of states (8 atoms, 486 k-points, 2,890-point k-mesh for the density of states): 44 s on 16 vCPUs (AMD EPYC)."]}}